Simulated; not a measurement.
{"subject": "Segregation of Ru to the coincidence interface of Rh(111) with Ta-terminated WC-type TaN(0001)", "series": ["Guests at the coincidence interface of Rh(111) with Ta-terminated WC-type TaN(0001), in which the guest changes", "Ru at the interfaces of Rh (fcc), in which the other material or the faces that meet changes"], "method": "Plane-wave PAW r²SCAN, at a cutoff of 510 eV, with no spin–orbit coupling, zero-point energy or entropy. The periodic cell has 187 sites and one guest for every 1.00 nm² of the interface, 10.7 Å from its images. Its size is fixed, and its second interface, whose atoms are held, is 13.3 Å away across the Rh. The learned potential PET-MAD proposed forms at the interface from 27 starts. r²SCAN relaxed 7 of those forms, mostly the likeliest to be lowest. The perfect crystal, in a cell of 108 sites, was searched likewise. The starts had the guest both on sites and in holes, and an atom that it replaces goes to the perfect crystal. A guest beside a vacancy wasn't tried, and a large one may lie lower there. Nor was it tried on the sites of the TaN or inside that, where it may lie lower. Relaxations ran to 0.015 eV/Å, looser than the program's default, on 4 k-points with a Gaussian smearing of 0.25 eV. Each energy is a single point on 25 k-points, at a smearing of 0.15 eV, with a search for lower electronic states, extrapolated to no smearing. In those the program solves a few k-points and interpolates to the rest, which isn't its default, and the search's trials take a coarser mesh. The other cells' meshes are about as dense. The other methods are such single points on r²SCAN's lowest structures, scaled to their own volume of Rh: PBEsol (480 eV, lengths × 0.9943) and RPBE (480 eV, lengths × 1.0142). Neighbours are an element's atoms up to 1.25 times as far as its nearest. A segregation energy is a form's energy less that of the guest's lowest form in the perfect crystal, so a negative one means that the interface binds it. Whether the guest would dissolve or precipitate isn't tested.", "known_errors": "In our tests on 6 cases at interfaces, twice the area moved the lowest segregation energy by 0.04 eV on average (8% of the mean size, and at most 0.11 eV), and the change in the work of separation by 0.07 eV on average (8% of the mean size, and at most 0.18 eV). Harder searches on other potentials found a form over 0.05 eV lower, in the bulk or at the interface, in none of 20 random cases, and on the faces in 4 of 20. None of those tests had a compound wire or SiO2. ", "lab_check": "Too few measurements could be compared to pass or fail our segregation energies at interfaces. Against the only one, a loosely measured enthalpy at Al's interface with Al₂O₃, r²SCAN bound the guest too weakly, by 57% of the measured size.", "clean_interface": {"method": "r²SCAN", "surface_cells_of_wire_and_partner": [16, 13], "angle_between_their_shortest_lattice_vectors_deg": 13.9, "wire_strain_percent": 0, "partner_principal_strains_percent": [1.5, 1.5], "wire_thickness_A": 13.3, "partner_thickness_A": 10.9, "wire_atoms_in_a_full_layer": 16, "wire_atoms_added_at_the_interface": 0, "wires_outer_layers": [{"atoms": 16, "spacing_from_the_partners_first_layer_A": 2.23}], "pairs_across_the_interface": {"Rh-N": {"shortest_A": 3.6}, "Rh-Ta": {"shortest_A": 2.46, "within_3.74_A": {"pairs_per_nm2": 54.0, "mean_A": 2.97}}}, "work_of_separation_J_m2": 5.8, "work_of_parting_one_layer_within_the_wire_J_m2": 3.48, "found_by": "learned potentials' searches over translations and the number of the wire's atoms, with the lowest forms relaxed in r²SCAN. The orientation and termination were chosen, and the interface was kept sharp."}, "in_the_perfect_crystal": [{"form": "in place of Rh", "r²SCAN": {"site_without_the_guest": {"neighbours": "12 Rh at a mean 2.69 Å", "Voronoi_volume_A3": 13.7}, "guest_to_neighbours_A": {"Rh": [2.67, 2.67, 2.67, 2.67, 2.67, 2.67, 2.67, 2.67, 2.67, 2.67, 2.67, 2.67]}, "guest_Voronoi_volume_A3": 13.5, "largest_move_of_the_host_A": 0.01, "guest_Bader_charge_e": 0.25, "guest_Hirshfeld_moment_muB": 0.0}, "PBEsol": {"guest_Hirshfeld_moment_muB": 0.0}, "RPBE": {"guest_Hirshfeld_moment_muB": 0.0}}], "at_the_interface": [{"form": "in place of Rh, 3.4 Å from the plane", "such_places_per_nm2": 3.0, "r²SCAN": {"site_without_the_guest": {"neighbours": "12 Rh at a mean 2.70 Å", "Voronoi_volume_A3": 13.9}, "guest_to_neighbours_A": {"Rh": [2.64, 2.64, 2.65, 2.65, 2.65, 2.66, 2.68, 2.68, 2.71, 2.72, 2.72, 2.81]}, "guest_Voronoi_volume_A3": 13.7, "largest_move_of_the_host_A": 0.02, "guest_Bader_charge_e": 0.22, "guest_Hirshfeld_moment_muB": 0.0, "segregation_energy_eV": 0.08}, "PBEsol": {"guest_Hirshfeld_moment_muB": 0.0}, "RPBE": {"guest_Hirshfeld_moment_muB": 0.0}}, {"form": "in place of Rh, 3.4 Å from the plane", "such_places_per_nm2": 1.0, "r²SCAN": {"site_without_the_guest": {"neighbours": "12 Rh at a mean 2.70 Å", "Voronoi_volume_A3": 13.9}, "guest_to_neighbours_A": {"Rh": [2.65, 2.65, 2.65, 2.65, 2.65, 2.65, 2.67, 2.67, 2.67, 2.76, 2.76, 2.76]}, "guest_Voronoi_volume_A3": 13.6, "largest_move_of_the_host_A": 0.02, "guest_Bader_charge_e": 0.23, "guest_Hirshfeld_moment_muB": 0.0, "segregation_energy_eV": 0.1}}, {"form": "in place of Rh, 3.3 Å from the plane", "such_places_per_nm2": 3.0, "r²SCAN": {"site_without_the_guest": {"neighbours": "12 Rh at a mean 2.71 Å", "Voronoi_volume_A3": 14.1}, "guest_to_neighbours_A": {"Rh": [2.63, 2.65, 2.66, 2.68, 2.68, 2.68, 2.68, 2.68, 2.72, 2.73, 2.75, 2.83]}, "guest_Voronoi_volume_A3": 13.8, "largest_move_of_the_host_A": 0.03, "guest_Bader_charge_e": 0.21, "guest_Hirshfeld_moment_muB": 0.0, "segregation_energy_eV": 0.11}}, {"form": "in place of Rh, 3.4 Å from the plane (the tightest site)", "such_places_per_nm2": 3.0, "r²SCAN": {"site_without_the_guest": {"neighbours": "12 Rh at a mean 2.69 Å", "Voronoi_volume_A3": 13.7}, "guest_to_neighbours_A": {"Rh": [2.61, 2.63, 2.65, 2.65, 2.65, 2.66, 2.67, 2.69, 2.7, 2.7, 2.72, 2.75]}, "guest_Voronoi_volume_A3": 13.5, "largest_move_of_the_host_A": 0.02, "guest_Bader_charge_e": 0.22, "guest_Hirshfeld_moment_muB": 0.0, "segregation_energy_eV": 0.11}}, {"form": "in place of Rh, 3.4 Å from the plane", "such_places_per_nm2": 3.0, "r²SCAN": {"site_without_the_guest": {"neighbours": "12 Rh at a mean 2.71 Å", "Voronoi_volume_A3": 14.0}, "guest_to_neighbours_A": {"Rh": [2.62, 2.64, 2.64, 2.65, 2.66, 2.67, 2.67, 2.67, 2.71, 2.72, 2.79, 2.86]}, "guest_Voronoi_volume_A3": 13.8, "largest_move_of_the_host_A": 0.02, "guest_Bader_charge_e": 0.22, "guest_Hirshfeld_moment_muB": 0.0, "segregation_energy_eV": 0.12}}, {"form": "in place of Rh, 3.4 Å from the plane", "such_places_per_nm2": 3.0, "r²SCAN": {"site_without_the_guest": {"neighbours": "12 Rh at a mean 2.71 Å", "Voronoi_volume_A3": 14.0}, "guest_to_neighbours_A": {"Rh": [2.63, 2.64, 2.65, 2.66, 2.66, 2.66, 2.68, 2.68, 2.73, 2.74, 2.75, 2.77]}, "guest_Voronoi_volume_A3": 13.7, "largest_move_of_the_host_A": 0.02, "guest_Bader_charge_e": 0.22, "guest_Hirshfeld_moment_muB": 0.0, "segregation_energy_eV": 0.12}}, {"form": "in place of Rh, 1.1 Å from the plane (the roomiest site)", "such_places_per_nm2": 3.0, "r²SCAN": {"site_without_the_guest": {"neighbours": "2 Ta at a mean 2.77 Å and 9 Rh at a mean 2.71 Å", "Voronoi_volume_A3": 14.5}, "guest_to_neighbours_A": {"Ta": [2.49, 3.1], "Rh": [2.6, 2.6, 2.67, 2.67, 2.7, 2.73, 2.73, 2.73, 2.8]}, "guest_Voronoi_volume_A3": 14.3, "largest_move_of_the_host_A": 0.04, "guest_Bader_charge_e": -0.17, "guest_Hirshfeld_moment_muB": 0.0, "segregation_energy_eV": 0.25}}], "lowest_form": {"segregation_energy_eV": {"r²SCAN": 0.08, "PBEsol": 0.06, "RPBE": 0.07}, "agreement": "The methods agree on the sign. In r²SCAN, PBEsol and RPBE the guest prefers the bulk. They span 0.02 eV, or 25% of the largest."}, "cohesion": {"method": "The cell is parted between its two materials by 13 Å of vacuum, with a dipole correction, and relaxed. The change in the work of separation is the guest's energy on the faces less that in its lowest form at the interface (Rice and Wang's measure), so a positive one strengthens it and a negative one embrittles it. This is ideal brittle parting, with no plasticity, and it matters only as far as the guest gathers there. r²SCAN relaxed 5 of the potential's forms on the faces. The two materials stay joined at the cell's second interface.", "lab_check": "This sort missed its lab check, of the sign of a guest's effect on adhesion. With the guest in the lowest form that counted on either face, r²SCAN (in some cases r²SCAN+rVV10) had the right sign in 12 of 13 cases where it lowers a measured adhesion, and in 6 of 11 where it raises one (3 of 11 before we found values on oxides' faces unsound, and stopped counting them). With the guest kept on the wire's face those were 9 of 13 and 9 of 11. Most of the measurements are loose, and a bare face can be far more reactive than a real one.", "doubts": ["Some of these results are doubtful; see the notes after them."], "with_the_guest_on_the_face_of_the_wire": {"form": "in place of Rh, 2.1 Å beneath the outermost plane of the face of Rh", "r²SCAN": {"site_without_the_guest": {"neighbours": "12 Rh at a mean 2.68 Å", "Voronoi_volume_A3": 13.6}, "guest_to_neighbours_A": {"Rh": [2.62, 2.62, 2.63, 2.67, 2.67, 2.67, 2.67, 2.67, 2.67, 2.68, 2.68, 2.69]}, "guest_Voronoi_volume_A3": 13.3, "largest_move_of_the_host_A": 0.02, "guest_Bader_charge_e": 0.3, "guest_Hirshfeld_moment_muB": 0.04, "change_in_work_function_eV": -0.02, "segregation_energy_eV": -0.11}, "PBEsol": {"guest_Hirshfeld_moment_muB": 0.0}, "RPBE": {"guest_Hirshfeld_moment_muB": 0.0}, "change_in_work_of_separation_eV_per_guest": {"r²SCAN": -0.19, "PBEsol": -0.16, "RPBE": -0.17}}, "with_the_guest_on_the_face_of_the_other_material": {"form": "added, 1.8 Å beyond the outermost plane of the face of TaN", "r²SCAN": {"guest_to_neighbours_A": {"Ta": [2.49, 2.49, 2.49], "N": [3.28]}, "largest_move_of_the_host_A": 0.03, "guest_Bader_charge_e": -0.89, "guest_Hirshfeld_moment_muB": 0.05, "change_in_work_function_eV": -0.42}, "PBEsol": {"guest_Hirshfeld_moment_muB": 0.0}, "RPBE": {"guest_Hirshfeld_moment_muB": 0.0}}, "notes_on_the_results": {"doubts": ["In r²SCAN, on the faces, the cell without the guest is magnetic, which may be an artefact.", "The clean Rh parts more easily within itself, so this isn't where the joint would break, and its own atoms may also gain by staying on the other face."]}}, "structure": {"about": "The lowest form at the interface, relaxed in r²SCAN, in Å, from the guest outwards. The interface is normal to z.", "cell": [[10.749, 0.0, 0.0], [-5.375, 9.309, 0.0], [-5.375, 3.103, 24.189]], "atoms": "Ru 0.00 0.00 0.00; Rh -0.08 1.57 2.11; Rh 1.36 2.26 -0.04; Rh -1.30 0.77 -2.18; Rh 0.04 -1.56 -2.15; Rh -1.31 -2.31 0.06; Rh -2.66 0.05 0.03; Rh 1.37 0.75 -2.18; Rh 1.37 -2.30 0.06; Rh 2.71 -0.04 0.01; Rh -1.34 2.36 -0.05; Rh 1.23 -0.77 2.31; Rh -1.40 -0.79 2.30; Rh -2.63 -1.54 -2.17; Rh 2.63 1.44 2.27; Rh 2.72 -1.58 -2.16; Rh 0.04 3.11 -2.22; Rh -2.69 1.70 2.26; Rh 0.04 -3.10 2.42; Rh 1.43 3.77 2.11; Rh -3.96 -2.30 0.01; Rh -3.99 0.79 -2.17; Rh -1.30 -3.87 -2.16; Rh -1.29 -0.79 -4.37; Rh 1.37 -3.87 -2.16; Rh 4.04 2.28 0.03; Rh 0.05 1.54 -4.38; Rh 1.38 -0.78 -4.37; Rh -2.67 3.12 -2.19; Rh -3.98 -0.73 2.31; Rh -4.03 2.35 0.01; Rh 4.06 0.77 -2.17; Rh -1.23 3.97 2.12; Rh 2.72 3.10 -2.19; Rh 2.76 -3.00 2.31; Rh 4.12 -2.32 0.03; Ta 0.53 1.40 4.49; Rh -2.58 -3.24 2.32; Ta -0.32 -1.45 4.54; Rh 4.11 -0.80 2.31; Ta -2.39 0.67 4.50; Ta 2.55 -0.75 4.50; Rh -2.64 1.54 -4.36; Rh -5.34 0.00 0.02; Rh 2.74 -4.61 0.01; Rh 0.04 -3.11 -4.39; Rh 2.73 1.57 -4.36; Rh -3.98 -0.78 -4.33; Ta -3.26 -2.11 4.50; Ta -1.68 3.52 4.49; Rh -2.64 -3.10 -4.37; Rh 4.06 -0.78 -4.33; Rh -1.32 3.87 -4.38; Rh 2.70 -3.11 -4.37; Rh 1.38 3.89 -4.38; Ta 1.65 -3.62 4.54; Rh 4.07 -3.88 -2.19; Ta 3.35 2.22 4.50; Rh 5.42 -1.55 -2.17; Rh -5.37 1.53 2.31; Rh -3.90 4.01 2.32; N 0.89 -0.24 5.99; N -1.19 1.89 5.96; N -2.02 -0.97 5.99; Ta 1.25 4.38 4.49; Rh -5.36 3.12 -2.16; Rh 0.08 0.02 -6.57; N 1.70 2.65 5.96; N 0.04 -3.10 6.01; Rh 5.56 -3.13 2.26; Ta -5.34 0.00 4.50; Ta 4.52 -2.89 4.50; Ta -4.56 2.86 4.50; Rh -2.60 -0.04 -6.53; Rh -5.33 1.56 -4.33; N 3.76 0.49 5.96; N 2.91 -2.39 5.99; Rh -4.00 3.88 -4.37; Rh -1.28 2.30 -6.57; Rh -5.33 4.66 0.06; Rh 2.75 0.05 -6.54; Rh -1.31 -2.34 -6.58; Rh 1.38 -2.32 -6.58; Rh 1.39 2.36 -6.57; Rh 5.47 -4.64 -0.05; N -4.09 1.19 5.96; Ta 0.46 1.44 7.38; Ta -0.37 -1.43 7.40; Rh 5.40 -3.11 -4.36; N -0.40 4.77 5.96; N -2.86 -3.80 5.99; Ta -2.44 0.71 7.39; Ta 2.52 -0.71 7.39; N -4.94 -1.67 5.96; N -3.29 4.04 5.99; Rh -6.61 3.80 2.32; Rh -3.96 2.28 -6.54; Rh 4.02 -2.35 -6.53; Rh 4.08 2.38 -6.53; Rh 0.05 -4.66 -6.59; Rh 6.78 -3.87 -2.19; Ta -1.62 3.57 7.38; Ta -3.28 -2.15 7.39; Ta 1.69 -3.59 7.40; Rh 5.41 0.00 -6.46; Rh 2.72 -4.70 -6.57; Ta 1.27 4.30 7.38; N 0.87 -0.23 8.83; Rh -6.67 3.90 -4.37; Rh -1.23 0.66 -8.85; Rh 0.02 -1.60 -8.86; Rh 1.52 0.90 -8.87; N -2.03 -0.95 8.83; Ta -5.34 0.00 7.38; N -1.20 1.91 8.83; Ta -4.51 2.86 7.39; Ta 4.58 -2.87 7.39; N -6.16 3.36 5.99; Rh -8.00 4.63 0.01; Rh 2.65 -1.44 -8.80; N 0.04 -3.10 8.83; Rh -2.71 -1.67 -8.80; N 1.69 2.63 8.83; Rh 0.04 3.10 -8.92; Ta -6.59 5.07 4.54; Rh -3.97 0.64 -8.66; N 2.93 -2.39 8.83; N 3.76 0.48 8.82; Rh 6.70 -2.34 -6.54; Rh 4.17 0.86 -8.66; Rh 5.38 -4.67 -6.57; Rh -2.61 2.92 -8.87; Rh -1.26 -3.87 -8.86; Rh 1.35 -3.84 -8.86; N -4.09 1.19 8.82; Rh 2.79 3.23 -8.85; N -0.38 4.77 8.83; N -3.27 4.05 8.83; N -4.93 -1.67 8.82; Rh 5.28 -1.51 -8.66; Ta -0.37 -1.43 10.26; Ta 0.46 1.44 10.27; Rh 3.92 -3.89 -8.85; Ta -2.44 0.71 10.27; Ta 2.52 -0.71 10.26; Ta -7.40 2.16 7.39; Rh -5.20 3.11 -8.80; Ta -3.28 -2.15 10.26; Ta -1.62 3.57 10.27; Ta 0.82 -0.24 -11.04; Ta -6.58 5.02 7.40; Ta 1.27 4.30 10.27; Ta -2.02 -0.88 -11.04; N -6.16 3.34 8.83; Ta -1.21 1.97 -11.06; Rh 8.07 -4.63 -6.57; Ta 1.64 2.59 -11.06; Ta 0.04 -3.10 -11.06; Ta -4.51 2.86 10.26; Ta -5.34 0.00 10.26; Ta 4.58 -2.87 10.27; Ta 3.69 0.42 -11.03; Rh 6.58 -3.82 -8.87; Ta 2.99 -2.44 -11.04; N 0.89 -0.25 11.66; Ta -4.12 1.28 -11.03; N -2.01 -0.97 11.66; N -1.18 1.89 11.70; N 0.04 -3.10 11.64; N 1.70 2.65 11.70; N 2.91 -2.40 11.66; Ta -3.69 5.72 10.26; Ta 2.12 -5.21 -11.04; N -4.09 1.19 11.69; Ta 5.91 -1.70 -11.03; N -0.40 4.77 11.70; N -3.29 4.04 11.66; N -4.94 -1.67 11.69; Ta -7.40 2.16 10.27; Ta 5.06 -4.56 -11.06; Ta -6.58 5.02 10.26; N -8.24 5.49 8.83; N -6.16 3.36 11.66; N -6.99 0.49 11.69; Ta 7.92 -3.86 -11.04; N -8.24 5.51 11.66; Ta 9.89 -5.99 -11.04"}, "run_times": ["relaxations with the learned potential PET-MAD, which propose the guest's sites, 3 runs (108 to 187 atoms): 182 to 211 s each on 16 vCPUs (AMD EPYC).", "r²SCAN relaxation, 4 runs (108 to 109 atoms): 127 to 594 s each on 8 vCPUs (AMD EPYC).", "r²SCAN single point, with a search for lower electronic states, in the DFT code, 3 runs (108 to 187 atoms): 35 to 117 s each on one H200.", "r²SCAN single point, with a search for lower electronic states, in the DFT code, 8 runs (108 to 187 atoms): 445 to 5,944 s each on 16 vCPUs (AMD EPYC, Intel Xeon).", "PBEsol stresses of the perfect crystal, for its lattice, in the DFT code (1 atoms): 6 s on 16 vCPUs (AMD EPYC).", "PBEsol single point, with a search for lower electronic states, in the DFT code (108 atoms): 248 s on 16 vCPUs (AMD EPYC).", "PBEsol single point, with a search for lower electronic states, in the DFT code, 4 runs (108 to 188 atoms): 25 to 70 s each on one H100.", "RPBE stresses of the perfect crystal, for its lattice, in the DFT code (1 atoms): 5 s on 16 vCPUs (AMD EPYC).", "RPBE single point, with a search for lower electronic states, in the DFT code (108 atoms): 256 s on 16 vCPUs (AMD EPYC).", "RPBE single point, with a search for lower electronic states, in the DFT code, 3 runs (108 to 187 atoms): 24 to 68 s each on one H200.", "r²SCAN relaxation, 2 runs (187 atoms): 17 to 68 s each on one H200.", "r²SCAN relaxation, 8 runs (187 atoms): 392 to 1,103 s each on 16 vCPUs (AMD EPYC, Intel Xeon).", "PBEsol single point, with a search for lower electronic states, in the DFT code, 2 runs (187 atoms): 43 to 46 s each on one H200.", "RPBE single point, with a search for lower electronic states, in the DFT code, 3 runs (187 to 188 atoms): 53 to 84 s each on one H100.", "r²SCAN relaxation, 6 runs (187 to 188 atoms): 77 to 132 s each on one H100.", "r²SCAN single point, with a search for lower electronic states, in the DFT code, 3 runs (187 to 188 atoms): 122 to 142 s each on one H100."]}